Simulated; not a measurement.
{"formula": "Zn2OS", "space_group": "I-42d", "property": "point defect", "of": {"defect": "interstitial S"}, "method": {"name": "HSE06 supercell at one k-point, with the atoms held where r²SCAN left them after a search in PBEsol, and corrected for its size", "program": "VASP 6.6.1, with our DFT code for the band gap and the permittivities, and pydefect 0.10.1 for the correction"}, "notes": ["Charges from +4 to −2 were calculated, in a supercell of 64 atoms whose images lie 9.9 Å apart. There, at one mean-value k-point, away from Γ, VASP relaxed 34 defect structures with PBEsol, and then, with r²SCAN, the best at each charge that the defect held. A relaxation stops, often at its first step in the second functional, once it is predicted to gain under 4 meV more in the first or 8 meV in the second, and that gain is counted. One that runs out of steps may have up to 50 meV left. The size correction (after Kumagai and Oba) uses a static permittivity of 9.4 to 9.7 by axis.", "Only its likeliest places were calculated, so a lower one may have been missed. Only the nearest neighbours are listed, so longer bonds may be left out.", "The remaining notes are on the crystal's structure and ground state.", "The gap of an oxide of Zn, Cd, In or tetravalent Sn in r²SCAN is often half the real one."], "caution": "Some of these results are doubtful; see the notes after them.", "structure": {"cell": {"a": 4.958, "c": 9.901}, "sites": [["Zn", "8d", 0.1943, 0.25, 0.125], ["O", "4a", 0, 0, 0], ["S", "4b", 0, 0, 0.5]], "relaxed_in": "r²SCAN", "starting_structure": "a calculated one from the Open Quantum Materials Database"}, "values": {"host_band_gap_eV": 2.56, "stable_charges": [2, 0], "transition_levels": [{"charges": "+2/0", "above_valence_band_eV": 0.73, "below_conduction_band_eV": 1.83}]}, "ground_state": {"method": "r²SCAN", "program": "our DFT code", "energy_above_hull_meV_per_atom": 65, "magnetic_order": "none"}, "notes_on_the_results": {"notes": ["VASP then ran HSE06 on three of the defect's structures and on the perfect cell, with the atoms held. Those are the states that were stable in r²SCAN or might become so, and the hybrid hasn't tested any other charge. The valence-band top is the perfect cell's highest level, moved by r²SCAN's step from its k-point to the true top, and the gap of 2.6 eV is HSE06's by our DFT code.", "As the Fermi level rises through the gap, the defect's charge goes from +2 to 0. (+2/0) lies 0.73 eV above the valence-band top and 1.83 eV below the conduction-band bottom. It takes more than one electron at once (negative U), and there the charge +1 lies 0.20 eV higher. No negative state was found to be stable in the gap.", "Counting from the valence-band top, the study from r²SCAN's energies, in the same gap, has (+2/+1) at 0.64 eV; (+1/0) at 0.70 eV.", "At a charge of 0, it has 1 O at 1.60 Å, and one O atom has moved 1.4 Å away from it. At a charge of +2, it has 2 S at 2.05 Å and 1 Zn at 2.42 Å, and one Zn atom has moved 1.5 Å away from it.", "At a charge of +1, HSE06 leaves a force of 1.1 eV/Å, net of any in the perfect cell, on an atom of a localised state that misses being stable by 0.20 eV, so that state might gain up to some tenths of an eV by relaxing.", "HSE06 often makes so wide a gap too narrow, by a few tenths of an eV or, in the widest, by over 2 eV, so levels may lie further from one edge or both than is given, and one just inside the true gap may be missed."], "on_the_method": {"known_error": "This sort of defect wasn't checked systematically, but donors' levels deeper than 0.1 eV were 0.3 eV from measured ones on average, and anion vacancies' 0.5 eV."}}, "run_times": {"this_property": ["Our DFT code, r²SCAN single point (8 atoms, 75 k-points): 6 s on 4 vCPUs (Intel Xeon).", "Our DFT code, HSE06 single point with band energies (8 atoms, 75 k-points, bands at 1 k-point): 17 s on 16 vCPUs (AMD EPYC).", "Our DFT code, r²SCAN single point with band energies (8 atoms, 147 k-points, bands at 4 k-points): 8 s on 4 vCPUs (AMD EPYC).", "Our DFT code, r²SCAN DFPT Γ-point phonons, permittivity and Born charges with their ground state (8 atoms, 128 k-points, 432-point k-mesh for the density and further k-points of its own for the field's response): 28 s on 16 vCPUs (AMD EPYC).", "pydefect, finite-size charge corrections, 34 runs: 2 to 4 s each on 4 vCPUs, summing to 82 s.", "Its runs, timed or not, include those on the perfect crystal, and the semilocal search for the defect's structures."]}}